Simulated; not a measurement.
{"formula": "Ca2CoNbO6", "space_group": "P2_1/m", "property": "effective masses", "method": {"name": "r²SCAN+U without spin–orbit coupling or phonons, as the bare bands' conductivity masses, averaged over each edge's carriers at 300 K", "program": "The DFT code and BoltzTraP2 26.3.1"}, "notes": ["A carrier's mass is the harmonic mean over directions.", "The distance to the next band is the least at one k-point, among the states within 0.1 eV of the edge.", "The moments are held in their order, which a real crystal may have lost at 300 K. Another order, even of nearly the same energy, can halve or double a heavy mass.", "These masses can depend strongly on the U, and with the same U two codes differed by a quarter in one of our tests. Real carriers in such a crystal may hop as small polarons, which are left out.", "The remaining notes are on the crystal's structure and ground state.", "In our tests on oxides, the gap in r²SCAN with a U missed measured ones by 0.5 eV on average, and was about as often too wide as too narrow.", "r²SCAN+U can choose the wrong magnetic order, or give one to a crystal that really has none."], "caution": "Some of these results are doubtful; see the notes after them.", "values": {"electron_mass_mₑ": 20, "electron_masses_by_direction_mₑ": {"along c": 18, "normal to the bc plane": 20, "along b": 26}, "electron_density_of_states_mass_mₑ": 25, "effective_density_of_conduction_states_at_300_K_per_cm3": 3.1e+21, "distance_to_the_next_conduction_band_of_its_spin_eV": 0.0, "hole_mass_mₑ": 1.7, "hole_masses_by_direction_mₑ": {"along b": 0.7, "at 9° from c": 5.0, "at 9° from the normal to the bc plane": 11}, "hole_density_of_states_mass_mₑ": 5.7, "effective_density_of_valence_states_at_300_K_per_cm3": 3.5e+20, "distance_to_the_next_valence_band_of_its_spin_eV": 0.0}, "structure": {"cell": {"a": 5.434, "b": 7.622, "c": 5.605, "beta": 90.24}, "sites": [["Ca", "2e", 0.014, 0.25, 0.4367], ["Ca", "2e", 0.4875, 0.25, 0.9561], ["Co", "2a", 0, 0, 0], ["Nb", "2d", 0.5, 0, 0.5], ["O", "2e", 0.5975, 0.25, 0.531], ["O", "2e", 0.9186, 0.25, 0.0206], ["O", "4f", 0.2102, 0.0456, 0.6995], ["O", "4f", 0.3023, 0.0493, 0.2119]], "relaxed_in": "r²SCAN+U (U = 2.3 eV on Co)", "starting_structure": "a calculated one from the Open Quantum Materials Database"}, "ground_state": {"method": "r²SCAN+U", "program": "dft", "energy_above_hull_meV_per_atom": 39, "magnetic_order": "antiferromagnetic", "kind_of_order_is_decided_in_this_method": false}, "notes_on_the_results": {"notes": ["Two bands of one spin meet at the valence top, to within 5 meV.", "The magnetic cell is twice as large as the crystal's primitive cell. That folds the bands, so the next band can be the same one, brought from another wavevector."], "on_the_method": {"known_error": "We have no test on magnets or on bands as narrow as its electrons', whose masses depend strongly on the functional and the U, and whose real carriers often hop as small polarons."}}, "run_times": {"this_property": ["r²SCAN+U single point with band energies, 8 runs (40 atoms, 90 k-points, spin-polarised): from 60 s (bands at 40 k-points) to 3.4 min (bands at 160 k-points) on 16 vCPUs (AMD EPYC), summing to 20 min.", "BoltzTraP2, band interpolation and Boltzmann transport (40 atoms, 22 bands, 785 irreducible k-points): 29 s on 4 vCPUs (Intel Xeon).", "Together these used 5.5 vCPU-hours."]}}